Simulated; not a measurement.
{"film": "amorphous Ga–Zn oxide (Ga:Zn = 5:1)", "defect": "an oxygen vacancy", "method": "Plane-wave PAW DFT in VASP 6.6.1, with the potentials In_d, Ga_d_GW, Zn, O and H, at 450 eV, in a periodic amorphous cell of about 72 metal atoms, made self-consistent at the one k-point (¼, ¼, ¼). Each run begins with a rough one in PBEsol, which in a charged cell gives a BRMIX warning, as it starts from neutral atoms. Every run is a single point at a structure that r²SCAN relaxed in our DFT code, in a cell that a learned potential had quenched. A defect's structure is a minimum from a search about one site. It needn't be the lowest there, nor its charge the stable one. The cell has one defect for about 100 O, and a uniform background cancels any charge. Its O are matched to the perfect film's by the least movement, which also names any vacant site, and a distance from the defect is from the nearest of that site and its H. The O K edge is the absorption of X-rays by one O's 1s electron, in the dipole approximation, as the mean of three polarisations. The cell is made self-consistent, without spin, with a whole 1s electron or half of one taken from that O and from the cell, in the meta-GGA r²SCAN or LAK. With that density held, the empty levels are found at four special k-points. A line's energy is its level, plus the cost in total energy of the whole hole in the same functional, plus one constant for each method, which puts crystalline ZnO's highest peak at 537.6 eV, the median of seven published spectra, which span 1.1 eV. Lines are Gaussians, 1 eV wide at half height, and there are no vibrations or excitations of a second electron. Everything is for 528 to 548 eV. The edge is where the cross-section first reaches 0.25 Mb, the mean energy is weighted by it, and a peak is a maximum that stands out by 3% of the highest. An initial-state shift is the depth of r²SCAN's 1s level with no hole, less the mean in the perfect cell. For that, the levels of the half of the atoms that lie furthest from the defect are aligned with the perfect cell's. The O is the hydroxyl's, or at a vacancy the one within 4 Å whose level the vacancy changes most, up or down. It's compared with the O at the same site of the perfect film. A film's spectrum would be the mean over all its O. In, Ga and Zn count as bonded to O within 2.65, 2.35 and 2.5 Å, and to H within 2.45, 2.2 and 2.25, and H to O within 1.3.", "film's_making": "The film is modelled by 8 cubic, periodic and stoichiometric cells of 174 atoms, with no surface and no hydrogen of their own. A learned potential cooled each from a melt, at 10 K/ps from 1,900 to 700 K, at no pressure. r²SCAN relaxed the cells to zero pressure, though a cube keeps a shear stress of about 1 GPa, and aged them: it put a vacancy (neutral, and +2) or a proton at each O, or a hydride beside each metal atom, relaxed, undid that and relaxed again, and kept any form that was over 0.04 eV lower with no O–O or metal–metal bond. A wider search can still find lower ones. A sputtered or ALD film isn't made so, and its structure may differ.", "known_errors": "At three sites in r²SCAN with a whole hole, a 3×3×3 mesh in place of the four k-points changed the cross-section by 1% on average, and moved the edge and peaks by at most 0.1 eV, though a faint peak can come or go. No larger cell was tried, and no second code has repeated a spectrum.", "lab_check": "Six measured peaks of crystalline β-Ga₂O₃, In₂O₃ and Mg(OH)₂ were compared with our nearest ones. On the scale that we had fixed beforehand, from the highest peaks of ZnO and MgO, r²SCAN's with a whole hole were 1.0 eV off on average, or 30% of the peaks' spacing, which misses our bar of 15%. That matched different peaks of MgO, so after seeing the spectra we set the scale here on ZnO alone. On it the miss is 0.5 eV (15%) with a whole hole in either functional, which is no fresh test. Half a hole does as well on the oxides, but gives no separate first peak in the hydroxide. The heights weren't checked, and we found no measured spectrum of a film like these or of a defect.", "series": "O K edges: oxygen vacancies in amorphous Ga–Zn oxide (Ga:Zn = 5:1)", "cell": {"name": "cell 6, site 142", "atoms_with_no_defect": "Ga60 Zn12 O102", "side_Å": 12.78, "film's_density_g/cm³": 5.2}, "charge": "0", "metals_about_the_vacant_site_in_the_perfect_film": "Ga3", "atoms_within_4_Å_of_the_defect_or_described_below,_by_their_numbers_in_this_cell,_xyz_in_Å": "the vacant site: 0.00 0.00 0.00; Ga 15: 0.60 -0.96 -0.54; Ga 13: -0.57 1.26 -0.41; O 123: 0.85 -2.37 0.82; O 101: -0.73 -2.26 -1.19; O 115: -0.60 2.22 1.35; O 165: -2.51 0.92 -0.28; O 154: 2.36 -0.96 -1.14; Ga 8: -0.76 0.96 2.72; O 162: -0.04 2.53 -1.64; O 82: 2.36 -0.14 2.18; Ga 4: 1.34 -1.63 2.44; O 127: -0.13 -0.75 3.23; Ga 7: -0.98 -3.35 0.32; O 164: -1.87 -2.46 1.77; O 132: -2.47 0.27 2.61; O 98: -1.52 -0.62 -3.30; Ga 5: -2.14 -2.04 -2.39; O 114: 1.06 0.56 -3.71; Ga 52: -3.54 0.99 1.32; O 97: 2.45 3.13 -0.40", "about_this_form": ["The film doesn't go back once this defect is undone, so its changes include a lasting rearrangement."], "O": "atom 98", "is": "the most changed O within 4 Å", "neighbours_(and_how_many_O_each_metal_has)": "Ga at 1.80 Å (4 O), Ga at 1.86 Å (6 O), Ga at 2.33 Å (5 O)", "from_the_defect_Å": 3.69, "in_the_perfect_film": "Ga at 1.89 Å (6 O), Ga at 1.89 Å (4 O), Ga at 1.94 Å (4 O)", "moved_from_there_Å": 0.89, "initial-state_shift_in_r²SCAN_eV": -1.07, "of_which_the_change_from_the_perfect_film_eV": -1.09, "absorption_in_the_perfect_film": {"cross-section_in_Mb_at_every_0.5_eV_from_528_eV": {"r²SCAN, whole hole": "0.00 0.00 0.00 0.00 0.00 0.00 0.00 0.03 0.11 0.31 0.67 0.89 0.90 0.92 0.96 1.01 0.91 0.80 0.82 0.80 0.71 0.60 0.50 0.41 0.41 0.44 0.45 0.52 0.65 0.72 0.69 0.59 0.44 0.34 0.32 0.33 0.37 0.43 0.45 0.42 0.40", "r²SCAN, half a hole": "0.00 0.00 0.00 0.00 0.00 0.00 0.01 0.05 0.12 0.28 0.52 0.67 0.73 0.81 1.00 1.14 1.07 1.01 1.08 1.04 0.91 0.75 0.59 0.52 0.50 0.47 0.48 0.59 0.74 0.86 0.90 0.77 0.56 0.44 0.39 0.41 0.45 0.50 0.48 0.45 0.50", "LAK, whole hole": "0.00 0.00 0.00 0.00 0.00 0.00 0.01 0.04 0.13 0.34 0.68 0.86 0.88 0.91 0.95 0.99 0.90 0.79 0.77 0.75 0.67 0.57 0.47 0.40 0.39 0.42 0.43 0.49 0.61 0.67 0.67 0.58 0.44 0.34 0.32 0.33 0.37 0.43 0.45 0.41 0.39"}, "peaks_in_eV_(and_Mb)": {"r²SCAN, whole hole": "535.5 (1.01), 542.5 (0.72), 546.9 (0.45)", "r²SCAN, half a hole": "535.6 (1.14), 537.1 (1.08), 542.9 (0.91), 546.6 (0.50)", "LAK, whole hole": "535.4 (0.99), 542.7 (0.68), 546.9 (0.45)"}, "edge_eV": {"r²SCAN, whole hole": 532.4, "r²SCAN, half a hole": 532.42, "LAK, whole hole": 532.34}, "mean_energy_eV": {"r²SCAN, whole hole": 538.99, "r²SCAN, half a hole": 539.34, "LAK, whole hole": 538.97}}, "absorption_with_the_defect": {"cross-section_in_Mb_at_every_0.5_eV_from_528_eV": {"r²SCAN, whole hole": "0.00 0.00 0.00 0.00 0.00 0.01 0.06 0.14 0.25 0.46 0.68 0.80 0.89 0.89 0.73 0.58 0.59 0.63 0.65 0.67 0.69 0.70 0.69 0.71 0.73 0.74 0.75 0.77 0.73 0.59 0.47 0.41 0.38 0.36 0.36 0.36 0.36 0.35 0.33 0.33 0.35", "r²SCAN, half a hole": "0.00 0.00 0.00 0.00 0.01 0.04 0.08 0.15 0.27 0.41 0.52 0.70 0.93 0.93 0.77 0.66 0.65 0.70 0.71 0.73 0.78 0.78 0.78 0.79 0.82 0.85 0.92 1.00 0.92 0.77 0.66 0.56 0.51 0.48 0.46 0.46 0.44 0.40 0.40 0.40 0.40", "LAK, whole hole": "0.00 0.00 0.00 0.00 0.00 0.02 0.07 0.15 0.27 0.48 0.66 0.77 0.86 0.85 0.71 0.58 0.58 0.60 0.63 0.64 0.64 0.67 0.67 0.67 0.68 0.70 0.73 0.76 0.74 0.60 0.48 0.41 0.36 0.34 0.35 0.35 0.35 0.34 0.32 0.33 0.34"}, "peaks_in_eV_(and_Mb)": {"r²SCAN, whole hole": "534.2 (0.91), 541.6 (0.77)", "r²SCAN, half a hole": "534.2 (0.97), 541.5 (1.00)", "LAK, whole hole": "534.2 (0.87), 541.6 (0.77)"}, "edge_eV": {"r²SCAN, whole hole": 531.99, "r²SCAN, half a hole": 531.93, "LAK, whole hole": 531.95}, "mean_energy_eV": {"r²SCAN, whole hole": 538.96, "r²SCAN, half a hole": 539.35, "LAK, whole hole": 538.95}}, "change_from_the_perfect_film_eV": {"edge": {"r²SCAN, whole hole": -0.41, "r²SCAN, half a hole": -0.49, "LAK, whole hole": -0.39}, "mean energy": {"r²SCAN, whole hole": -0.04, "r²SCAN, half a hole": 0.01, "LAK, whole hole": -0.02}}, "run_times": ["r²SCAN ground state, with core levels and field gradients, in VASP, 2 runs (173 to 174 atoms): 408 to 485 s each on 16 vCPUs (AMD EPYC).", "r²SCAN single point with a core hole, and its absorption at that density, in VASP, 2 runs (173 to 174 atoms): 1,384 to 1,739 s each on 16 vCPUs (AMD EPYC, Intel Xeon).", "r²SCAN single point with half a core hole, and its absorption at that density, in VASP, 2 runs (173 to 174 atoms): 1,759 to 3,956 s each on 16 vCPUs (AMD EPYC, Intel Xeon).", "LAK single point with a core hole, and its absorption at that density, in VASP, 2 runs (173 to 174 atoms): 1,569 to 1,934 s each on 16 vCPUs (AMD EPYC, Intel Xeon).", "LAK ground state, with core levels and field gradients, in VASP, 2 runs (173 to 174 atoms): 734 to 816 s each on 16 vCPUs (AMD EPYC)."]}